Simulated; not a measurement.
{"formula": "Au7As", "space_group": "Fm-3m", "property": "orbital make-up of the electronic states", "method": {"name": "r²SCAN, with Löwdin's projections of the states", "program": "our DFT code", "known_error": "In our tests on 61 crystals, our DFT code and VASP agreed within 0.05 eV on a centre and 1 point on a share nine times in ten, but another choice of orbitals often changes a share by 10 to 60% of itself, and typically moves a centre by 0.1 eV, or by 0.3 for an early metal's d and 0.7 for a metal's p."}, "notes": ["Our DFT code projects the states on free atoms' orbitals, made orthogonal by Löwdin's method, and our own script averages over energy, so counts and shares are approximate.", "A shell's centre is the mean energy of the middle 80% of its filled states, over all its element's atoms, and its marks are the means around their 10% and 90% points. Its count includes its share of the bonds, so a formally empty shell has one too.", "Energies are from the Fermi level, and states are counted down to −12 eV, or −17 for As 4s and As 4p. A shell may have gaps between its marks, so its centre is a mean and needn't be a level. Weight in a distant band can pull a mark far out, and the centre too.", "Densities of states are of both spins, and are converged to about 5%, except beside narrow peaks and in dips. Those at the Fermi level are averaged over about 0.1 eV, so beside a steep edge they take in its tail.", "These states are calculated without spin–orbit coupling, which would split Au 5d."], "caution": "Some of these results are doubtful; see the notes after them.", "structure": {"cell": {"a": 8.282}, "sites": [["Au", "4a", 0, 0, 0], ["Au", "24d", 0, 0.25, 0.25], ["As", "4b", 0.5, 0.5, 0.5]], "relaxed_in": "r²SCAN", "starting_structure": "a calculated one from the Alexandria database"}, "values": {"filled_shells": {"Au 5d": {"electrons_per_atom": 9.7, "centre_eV": -4.27, "lower_mark_eV": -6.3, "upper_mark_eV": -2.3}, "As 4s": {"electrons_per_atom": 1.9, "centre_eV": -10.8, "lower_mark_eV": -12.4, "upper_mark_eV": -2.8}, "As 4p": {"electrons_per_atom": 3.5, "centre_eV": -4.09, "lower_mark_eV": -7.3, "upper_mark_eV": -0.5}}, "states_at_the_fermi_level_per_eV_per_atom": 0.29, "mean_states_per_eV_per_atom_in_ranges_from_the_fermi_level": {"−1.5 to 0 eV": 0.38, "−0.3 to 0 eV": 0.39, "0 to 0.3 eV": 0.27, "0 to 1.5 eV": 0.29}, "shares_at_the_fermi_level_percent": {"Au 5d": 27, "As 4p": 27, "As 4s": 2, "the rest": 45}, "states_at_the_fermi_level_per_eV_per_atom_of_its_element": {"Au 5d": 0.089, "As 4s": 0.039, "As 4p": 0.61}}, "ground_state": {"method": "r²SCAN", "program": "our DFT code", "energy_above_hull_meV_per_atom": 130, "magnetic_order": "none"}, "notes_on_the_results": {"notes": ["Within 1.5 eV of the Fermi level the density of states, per eV and atom and averaged over about 0.1 eV, is highest (0.71) at −1.00 eV. It stays above half of that from −1.18 to −0.78 eV. Within 1.5 eV of the Fermi level it is lowest (0.19) at −0.60 eV.", "The rest of the states lies in shells that aren't named, such as most elements' outer s, or in no orbital, as between the atoms. At the Fermi level it is so large that the named shells are a poor description. Most metals' empty p shells aren't projected on, so their neighbours' counts and shares take in part of that weight."]}, "run_times": {"this_property": ["Our DFT code, r²SCAN single point with density of states (8 atoms, 8×8×8 k-mesh, 14×14×14 k-mesh for the density of states): 32 s on 4 vCPUs (Intel Xeon)."]}}